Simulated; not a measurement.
{"formula": "Ba2Pt4CuZn3", "space_group": "P-4m2", "property": "orbital make-up of the electronic states", "method": {"name": "r²SCAN, with Löwdin's projections of the states", "program": "our DFT code", "known_error": "In our tests on 61 crystals, our DFT code and VASP agreed within 0.05 eV on a centre and 1 point on a share nine times in ten, but another choice of orbitals often changes a share by 10 to 60% of itself, and typically moves a centre by 0.1 eV, or by 0.3 for an early metal's d and 0.7 for a metal's p."}, "notes": ["Our DFT code projects the states on free atoms' orbitals, made orthogonal by Löwdin's method, and our own script averages over energy, so counts and shares are approximate.", "A shell's centre is the mean energy of the middle 80% of its filled states, over all its element's atoms, and its marks are the means around their 10% and 90% points. Its count includes its share of the bonds, so a formally empty shell has one too.", "In our tests against measurement (in arXiv:1505.05245 and arXiv:2007.11150), r²SCAN put the d states of Zn and Cd 1.6 to 3.2 eV too high.", "Energies are from the Fermi level, and states are counted down to −12 eV, or −17 for Ba 5p and Zn 3d. A shell may have gaps between its marks, so its centre is a mean and needn't be a level. Weight in a distant band can pull a mark far out, and the centre too.", "Densities of states are of both spins, and are converged to about 5%, except beside narrow peaks and in dips. Those at the Fermi level are averaged over about 0.1 eV, so beside a steep edge they take in its tail.", "The empty d shell of Ba is projected on for the shares, and not for the counts.", "The d shell of Ba is wide enough to take in part of the neighbours' states, so its weight at the Fermi level can be too high.", "These states are calculated without spin–orbit coupling, which would split Ba 5p and Pt 5d."], "caution": "Some of these results are doubtful; see the notes after them.", "structure": {"cell": {"a": 4.359, "c": 10.652}, "sites": [["Ba", "2g", 0, 0.5, 0.2512], ["Pt", "1a", 0, 0, 0], ["Pt", "1b", 0.5, 0.5, 0], ["Pt", "2g", 0, 0.5, 0.6313], ["Cu", "1c", 0.5, 0.5, 0.5], ["Zn", "1d", 0, 0, 0.5], ["Zn", "2g", 0, 0.5, 0.8731]], "relaxed_in": "r²SCAN", "starting_structure": "a calculated one from the Alexandria database"}, "values": {"filled_shells": {"Ba 5p": {"electrons_per_atom": 6.0, "centre_eV": -13.08, "lower_mark_eV": -13.3, "upper_mark_eV": -12.1}, "Pt 5d": {"electrons_per_atom": 9.4, "centre_eV": -2.82, "lower_mark_eV": -4.5, "upper_mark_eV": -1.5}, "Cu 3d": {"electrons_per_atom": 9.8, "centre_eV": -2.2, "lower_mark_eV": -3.5, "upper_mark_eV": -1.2}, "Zn 3d": {"electrons_per_atom": 10.0, "centre_eV": -7.12, "lower_mark_eV": -7.3, "upper_mark_eV": -6.7}}, "states_at_the_fermi_level_per_eV_per_atom": 0.25, "mean_states_per_eV_per_atom_in_ranges_from_the_fermi_level": {"−1.5 to 0 eV": 0.61, "−0.3 to 0 eV": 0.34, "0 to 0.3 eV": 0.19, "0 to 1.5 eV": 0.38}, "shares_at_the_fermi_level_percent": {"Pt 5d": 23, "Ba 5d": 19, "Cu 3d": 5, "Zn 3d": 1, "the rest": 51}, "states_at_the_fermi_level_per_eV_per_atom_of_its_element": {"Ba 5d": 0.25, "Pt 5d": 0.15, "Cu 3d": 0.13, "Zn 3d": 0.006}}, "ground_state": {"method": "r²SCAN", "program": "our DFT code", "energy_above_hull_meV_per_atom": 80, "magnetic_order": "none"}, "notes_on_the_results": {"notes": ["Within 1.5 eV of the Fermi level the density of states, per eV and atom and averaged over about 0.1 eV, is highest (1.71) at the lower end of that range. Within 1.5 eV of the Fermi level it is lowest (0.18) at +0.15 eV.", "The rest of the states lies in shells that aren't named, such as most elements' outer s, or in no orbital, as between the atoms. At the Fermi level it is so large that the named shells are a poor description. Most metals' empty p shells aren't projected on, so their neighbours' counts and shares take in part of that weight."]}, "run_times": {"this_property": ["Our DFT code, r²SCAN single point with density of states, 2 runs (10 atoms, 256 k-points, 1,575-point k-mesh for the density of states): 28 to 39 s each on 16 vCPUs.", "Of these, the runs added for the analysis of the shells (methods run: r²SCAN) used 10 vCPU-minutes.", "Of these, the runs added for the analysis of the Fermi level (methods run: r²SCAN) used 7.5 vCPU-minutes.", "A calculation may also rest on runs that weren't added for it."]}}